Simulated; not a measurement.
{"guest": "S", "face": "γ-TiAl(110)", "about": "S in place of Ti, from the face inwards. That bears on whether it gathers at the face of a growing film of TiAl, or is buried in it. The face was cut from the crystal with a = 2.81, c = 4.06 Å, with Al outermost. Its indices are those of the usual four-atom cell, whose a is √2 times that one. In r²SCAN+rVV10 a thinner clean slab has a lower magnetic state, which isn't used.", "method": "Plane-wave PAW DFT in VASP 6.6.1, with its usual datasets at 450 eV. rev-vdW-DF2 made the structures, from the proposals of the learned potential PET-MAD. RPBE, BEEF-vdW and r²SCAN+rVV10 are single points on those, with all lengths scaled to each one's own lattice. The face is an ideal one, in a small cell with no other defect, and energies are electronic unless they say otherwise. The slab is Al30Ti24, 11.2 Å thick with its lowest 18 atoms held, in a cell of 0.68 nm² by 24.7 Å. Its k-mesh is 3×3 for structures and 4×4 shifted for energies, which are extrapolated from a Gaussian smearing of 0.2 eV, and have a dipole correction. The slab's runs have no spin, and each state was tested for a magnet from one start in rev-vdW-DF2. Against rev-vdW-DF2's, lengths are +1.2% in RPBE, +0.4% in BEEF-vdW, +0.0% in r²SCAN+rVV10. The guest is counted from H2S less H2, in the gas, and the atom that it replaces from solid Ti, which needn't be in equilibrium with this compound.", "search": "One Ti atom was replaced in each of 2 of its planes. At each site, PET-MAD relaxed 32 starts up to 1.5 Å off the site, and DFT the lowest one or two that stayed within 2.4 Å of it and left the other atoms on theirs. Any structure in which whole planes of the film had slid was set aside, even if lower, since these values are for the unfaulted film. The guest may be lower between the atoms, on top of the face, or where a neighbour has filled the site, none of which is sought here, and nor is any barrier.", "known_errors": ["Our check against measurements, mostly quoted ones, had only lone atoms in pure metals, with no halogen and only two on a lattice site. It added the interstitials' zero-point energies. For the deepest H's energy against the enthalpy of solution in the bulk, in 14 cases (H), rev-vdW-DF2 was off by a mean 0.11 eV (24% of their mean size), and by 21% in the changes between them, which met our mark. The first figure is 42% in RPBE, 52% in BEEF-vdW and 23% in r²SCAN+rVV10. For the face's state against the deepest, beside the enthalpy of segregation, in 15 cases (C, S, Si and H), rev-vdW-DF2 was off by a mean 0.29 eV (23% of their mean size), and by 56% in the changes between them, which missed our mark. The first figure is 25% in RPBE, 25% in BEEF-vdW and 30% in r²SCAN+rVV10. Those on a lattice site were off by 0.70 eV (50%) and 0.75 eV (79%), against measurements that we had marked beforehand as weak.", "In random samples, the differences between a case's states and tops moved by a mean 0.01 eV (1% of their mean size) and at most 0.10 eV, in 174 cases, with two more k-points each way in rev-vdW-DF2. Lone atoms' formation energies then moved by a mean 0.01 eV (1% of their mean size) and at most 0.14 eV, in 171 cases. The Bader charges' grid wasn't tested.", "Our DFT code, a second code with its own datasets, differed on the energies between states and tops by a mean 0.02 eV (1% of their mean size) and at most 0.14 eV, in 122 cases, and in r²SCAN+rVV10 by a mean 0.02 eV (1% of their mean size) and at most 0.15 eV, in 122 cases. It didn't repeat the formation energies.", "On lattice sites, a larger slab moved those differences in rev-vdW-DF2 by a mean 0.11 eV (13% of their mean size) and at most 0.53 eV, in 18 cases, and the formation energies by a mean 0.09 eV (5% of their mean size) and at most 0.59 eV, in 20 cases.", "Between the atoms, a larger slab moved those differences in rev-vdW-DF2 by a mean 0.08 eV (4% of their mean size) and at most 0.37 eV, in 9 cases, and the formation energies by a mean 0.05 eV (4% of their mean size) and at most 0.20 eV, in 9 cases.", "With three times the starts, on the same potential, 1 of 119 states and 1 of 15 tops were new or over 0.05 eV lower."], "sites": [{"site_under_the_outermost_atoms_Å": 1.3, "the_guest_lies": "in the site", "formation_energy_eV": {"rev-vdW-DF2": -0.44, "RPBE": 0.35, "BEEF-vdW": 0.0, "r²SCAN+rVV10": 0.06, "range": "0.79 eV, 372% of their mean size", "signs": "differ"}, "energy_over_that_at_4.2_Å_eV": {"rev-vdW-DF2": -0.42, "RPBE": -0.33, "BEEF-vdW": -0.43, "r²SCAN+rVV10": -0.29, "range": "0.14 eV, 38% of their mean size", "signs": "agree"}, "in_rev-vdW-DF2": {"move_off_the_site_Å": 0.16, "height_over_the_clean_face's_outermost_atoms_Å": -1.16, "nearest_neighbours_Å": {"Ti": [2.52, 2.52, 2.72], "Al": [2.84, 2.85, 2.85, 2.86, 3.02, 3.02, 3.02, 3.02]}, "bader_charge_e": -1.35, "largest_move_of_a_film_atom_Å": 0.31, "it_and_its_neighbours_Å": "S 0.00 0.00 -1.16; Ti -0.84 2.36 -1.39; Ti 0.84 -2.36 -1.39; Ti 0.00 0.00 -3.87; Al 2.52 -0.52 0.04; Al -2.53 0.52 0.05; Al -1.62 -2.02 0.03; Al 1.63 2.02 0.03; Al -2.46 0.64 -2.78; Al 2.46 -0.64 -2.78; Al -1.54 -2.04 -2.77; Al 1.54 2.04 -2.77"}}, {"site_under_the_outermost_atoms_Å": 4.2, "the_guest_lies": "in the site", "formation_energy_eV": {"rev-vdW-DF2": -0.02, "RPBE": 0.68, "BEEF-vdW": 0.43, "r²SCAN+rVV10": 0.35, "range": "0.70 eV, 189% of their mean size", "signs": "too near zero to tell"}, "in_rev-vdW-DF2": {"move_off_the_site_Å": 0.06, "height_over_the_clean_face's_outermost_atoms_Å": -4.21, "nearest_neighbours_Å": {"Ti": [2.43, 2.45, 2.56, 2.56], "Al": [2.89, 2.89, 2.9, 2.9]}, "bader_charge_e": -1.37, "largest_move_of_a_film_atom_Å": 0.44, "it_and_its_neighbours_Å": "S 0.00 0.00 -4.21; Ti 0.00 0.00 -6.64; Ti 0.00 0.00 -1.76; Ti -0.86 2.41 -4.18; Ti 0.86 -2.41 -4.18; Al 1.53 2.05 -5.56; Al -1.54 -2.05 -5.56; Al 2.47 -0.65 -5.58; Al -2.47 0.65 -5.58"}}], "run_times": ["rev-vdW-DF2 single points on a crystal at several volumes in VASP, 2 runs (2 atoms): 267 to 539 s each on 16 vCPUs (AMD EPYC, Intel Xeon).", "RPBE single points on a crystal at several volumes in VASP, 2 runs (2 atoms): 44 to 63 s each on 16 vCPUs (AMD EPYC).", "BEEF-vdW single points on a crystal at several volumes in VASP, 2 runs (2 atoms): 256 to 542 s each on 16 vCPUs (AMD EPYC, Intel Xeon).", "r²SCAN+rVV10 single points on a crystal at several volumes in VASP, 2 runs (2 atoms): 143 to 160 s each on 16 vCPUs (AMD EPYC).", "a search with the learned potential PET-MAD, 3 runs (54 atoms): 32 to 82 s each on 16 vCPUs (AMD EPYC, Intel Xeon).", "rev-vdW-DF2 relaxation of a slab in VASP, with the learned potential PET-MAD choosing the steps, 6 runs (54 atoms): 562 to 1,596 s each on 16 vCPUs (AMD EPYC, Intel Xeon).", "rev-vdW-DF2 single point on a slab in VASP, with Bader's charges by critic2, 3 runs (54 atoms): 651 to 819 s each on 16 vCPUs (AMD EPYC, Intel Xeon).", "RPBE, BEEF-vdW and r²SCAN+rVV10 single points on a slab in VASP, 3 runs (54 atoms): 2,292 to 3,341 s each on 16 vCPUs (AMD EPYC, Intel Xeon).", "rev-vdW-DF2 test for spin in VASP, 3 runs (54 atoms): 1,245 to 1,445 s each on 16 vCPUs (AMD EPYC, Intel Xeon).", "rev-vdW-DF2 relaxation of a molecule, and its single points in four functionals, in VASP, 2 runs (2 to 3 atoms): 132 to 206 s each on 16 vCPUs (AMD EPYC)."]}